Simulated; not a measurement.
{"formula": "MgRuZn2", "space_group": "P4/mmm", "property": "orbital make-up of the electronic states", "method": {"name": "r²SCAN, with Löwdin's projections of the states", "program": "our DFT code", "known_error": "In our tests on 61 crystals, our DFT code and VASP agreed within 0.05 eV on a centre and 1 point on a share nine times in ten, but another choice of orbitals often changes a share by 10 to 60% of itself, and typically moves a centre by 0.1 eV, or by 0.3 for an early metal's d and 0.7 for a metal's p."}, "notes": ["Our DFT code projects the states on free atoms' orbitals, made orthogonal by Löwdin's method, and our own script averages over energy, so counts and shares are approximate.", "A shell's centre is the mean energy of the middle 80% of its filled states, over all its element's atoms, and its marks are the means around their 10% and 90% points. Its count includes its share of the bonds, so a formally empty shell has one too.", "In our tests against measurement (in arXiv:1505.05245 and arXiv:2007.11150), r²SCAN put the d states of Zn and Cd 1.6 to 3.2 eV too high.", "Energies are from the Fermi level, and states are counted down to −12 eV, or −17 for Zn 3d. A shell may have gaps between its marks, so its centre is a mean and needn't be a level. Weight in a distant band can pull a mark far out, and the centre too.", "Densities of states are of both spins, and are converged to about 5%, except beside narrow peaks and in dips. Those at the Fermi level are averaged over about 0.1 eV, so beside a steep edge they take in its tail.", "The remaining notes are on the crystal's structure and ground state.", "r²SCAN can give a metal moments that are too large, or that the real one lacks, and can choose the wrong order."], "caution": "Some of these results are doubtful; see the notes after them.", "structure": {"cell": {"a": 3.952, "c": 3.669}, "sites": [["Mg", "1a", 0, 0, 0], ["Ru", "1c", 0.5, 0.5, 0], ["Zn", "2e", 0, 0.5, 0.5]], "relaxed_in": "r²SCAN", "starting_structure": "a calculated one from the Alexandria database"}, "values": {"filled_shells": {"Ru 4d": {"electrons_per_atom": 8.1, "centre_eV": -2.1, "lower_mark_eV": -4.4, "upper_mark_eV": -0.6}, "Zn 3d": {"electrons_per_atom": 10.0, "centre_eV": -7.68, "lower_mark_eV": -8.0, "upper_mark_eV": -7.3}}, "states_at_the_fermi_level_per_eV_per_atom": 0.42, "mean_states_per_eV_per_atom_in_ranges_from_the_fermi_level": {"−1.5 to 0 eV": 0.45, "−0.3 to 0 eV": 0.47, "0 to 0.3 eV": 0.42, "0 to 1.5 eV": 0.41}, "shares_at_the_fermi_level_percent": {"Ru 4d": 57, "Zn 3d": 1, "the rest": 42}, "states_at_the_fermi_level_per_eV_per_atom_of_its_element": {"Ru 4d": 0.97, "Zn 3d": 0.009}}, "ground_state": {"method": "r²SCAN", "program": "our DFT code", "energy_above_hull_meV_per_atom": 82, "magnetic_order": "ferromagnetic", "kind_of_order_is_decided_in_this_method": false}, "notes_on_the_results": {"notes": ["Within 1.5 eV of the Fermi level the density of states, per eV and atom and averaged over about 0.1 eV, is highest (0.57) at the lower end of that range. Within 1.5 eV of the Fermi level it is lowest (0.31) at −1.15 eV.", "The rest of the states lies in shells that aren't named, such as most elements' outer s, or in no orbital, as between the atoms. At the Fermi level it is so large that the named shells are a poor description. Most metals' empty p shells aren't projected on, so their neighbours' counts and shares take in part of that weight.", "The remaining notes are on the crystal's structure and ground state.", "The magnetic order is undecided, since the lowest states are too close to rank with confidence.", "The ground state leaves out spin–orbit coupling, which is strong on Ru, and can change or remove the moments, and with them the order and any gap."]}, "run_times": {"this_property": ["Our DFT code, r²SCAN single point with density of states (4 atoms, 810 k-points, 5,202-point k-mesh for the density of states, spin-polarised): 43 s on 4 vCPUs (AMD EPYC)."]}}